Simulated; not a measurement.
{"formula": "Ba2MgGa2P4", "space_group": "C2/m", "property": "self-trapping of a carrier as a small polaron", "of": {"carrier": "electron"}, "method": {"name": "r²SCAN supercell at one k-point, searched from several distortions in PBEsol, with the carrier's self-interaction avoided by taking its energy from an orbital of the distorted, neutral cell and its forces from a run with a twentieth of it", "program": "VASP 6.6.1, with our DFT code for the permittivities", "known_error": "In 34 cases in oxides and halides, of which only three were free holes, it agreed with measurement on whether a carrier traps itself."}, "notes": ["A starting distortion around a single atom was calculated for Ga and Ba, and for no other element.", "Only a few of the crystal's bonds and sites were distorted, so a trap elsewhere isn't ruled out."], "values": {"trapping_energy_eV": 0.0}, "structure": {"cell": {"a": 15.57, "b": 3.944, "c": 7.37, "beta": 108.85}, "sites": [["Ba", "4i", 0.1223, 0, 0.5443], ["Mg", "2a", 0, 0, 0], ["Ga", "4i", 0.3335, 0, 0.0152], ["P", "4i", 0.214, 0, 0.1839], ["P", "4i", 0.4794, 0, 0.2307]], "relaxed_in": "r²SCAN", "starting_structure": "a calculated one from the Alexandria database"}, "ground_state": {"method": "r²SCAN", "program": "our DFT code", "energy_above_hull_meV_per_atom": 72, "magnetic_order": "none"}, "notes_on_the_results": {"notes": ["The supercell has 54 atoms, and its images lie 10.6 Å apart. In that cell, at one mean-value k-point, away from Γ, VASP relaxed three starting distortions with PBEsol, in which none bound the electron, and then the likeliest of them with r²SCAN. In r²SCAN, at that k-point, the undistorted cell's lowest empty orbital is 40% on Ga, 40% on Ba and 17% on P, counting only what lies within spheres about the atoms, which would miss much of it if it is s-like.", "No self-trapped electron was found. From the likeliest starting structure it spread too far to count as localised in both functionals, even when the forces that it exerts on the atoms were artificially increased. So the trapping energy is given as 0. A large polaron, wider than the cell, isn't ruled out.", "The remaining notes are on the crystal's structure and ground state.", "At its size, the gap in r²SCAN is typically 20 to 40% too narrow, by our tests, and can be under half the real one."]}, "run_times": {"this_property": ["Our DFT code, r²SCAN single point (9 atoms, 48 k-points): 11 s on 4 vCPUs (AMD EPYC).", "Our DFT code, r²SCAN DFPT Γ-point phonons, permittivity and Born charges with their ground state (9 atoms, 135 k-points, 450-point k-mesh for the density and further k-points of its own for the field's response): 72 s on 16 vCPUs (AMD EPYC).", "pydefect, finite-size charge corrections: 3 s on 4 vCPUs (AMD EPYC)."]}}